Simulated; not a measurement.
{"formula": "GdZn3N3", "space_group": "P6_3/mmc", "property": "effective masses", "method": {"name": "r²SCAN without spin–orbit coupling or phonons, as the bare bands' conductivity masses, averaged over each edge's carriers at 300 K", "program": "The DFT code and BoltzTraP2 26.3.1", "known_error": "We have no test on magnets, whose masses depend strongly on the functional."}, "notes": ["A carrier's mass is the harmonic mean over directions.", "The distance to the next band is the least at one k-point, among the states within 0.1 eV of the edge.", "Spin–orbit coupling on its heavy atoms can change the masses markedly.", "The moments are held in their order, which a real crystal may have lost at 300 K. Another order, even of nearly the same energy, can halve or double a heavy mass.", "The remaining notes are on the crystal's structure and ground state.", "r²SCAN can choose the wrong magnetic order, or give one to a crystal that really has none."], "caution": "Some of these results are doubtful; see the notes after them.", "values": {"electron_mass_mₑ": 0.17, "electron_masses_by_direction_mₑ": {"in the ab plane": 0.16, "along c": 0.2}, "electron_density_of_states_mass_mₑ": 0.16, "effective_density_of_conduction_states_at_300_K_per_cm3": 1.7e+18, "distance_to_the_next_conduction_band_of_its_spin_eV": 0.65, "hole_mass_mₑ": 0.88, "hole_masses_by_direction_mₑ": {"in the ab plane": 0.63, "along c": 3.7}, "hole_density_of_states_mass_mₑ": 1.6, "effective_density_of_valence_states_at_300_K_per_cm3": 4.8e+19, "distance_to_the_next_valence_band_of_its_spin_eV": 0.0}, "structure": {"cell": {"a": 3.421, "c": 17.287}, "sites": [["Gd", "2a", 0, 0, 0], ["Zn", "2c", "1/3", "2/3", 0.25], ["Zn", "4f", "1/3", "2/3", 0.6336], ["N", "2d", "1/3", "2/3", 0.75], ["N", "4f", "1/3", "2/3", 0.082]], "relaxed_in": "r²SCAN", "starting_structure": "a calculated one, made by putting other elements into a structure from the Materials Project or the Crystallography Open Database and relaxing it with the learned potential PET-OMat"}, "ground_state": {"method": "r²SCAN", "program": "dft", "energy_above_hull_meV_per_atom": 0, "magnetic_order": "antiferromagnetic"}, "notes_on_the_results": {"notes": ["Two bands of one spin meet at the valence top, to within 5 meV.", "The gap of these bands, 0.92 eV, is well under HSE06's, 1.80, so a light band's mass is probably too light.", "The magnetic cell is twice as large as the crystal's primitive cell. That folds the bands, so the next band can be the same one, brought from another wavevector.", "The remaining notes are on the crystal's structure and ground state.", "At its size, the gap in r²SCAN is typically 20 to 40% too narrow, by our tests, and can be under half the real one."]}, "run_times": {"this_property": ["r²SCAN single point with band energies, 6 runs (28 atoms, 216 k-points, spin-polarised): from 18 s (bands at 41 k-points) to 2.1 min (bands at 320 k-points) on 16 vCPUs, summing to 5.1 min.", "BoltzTraP2, band interpolation and Boltzmann transport (28 atoms, 10 bands, 285 irreducible k-points): 8 s on 4 vCPUs (AMD EPYC).", "Together these used 82 vCPU-minutes."]}}